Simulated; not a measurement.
{"formula": "Sr3MgIr8", "space_group": "R3m", "property": "plasma frequency and Fermi velocity", "method": {"name": "r²SCAN", "program": "The DFT code and BoltzTraP2 26.3.1", "known_error": "In our tests on 28 metals, its plasma frequencies missed the measured ones by 13% in the median and were mostly too high, most of all in the magnets Fe and FeSn, at 1.7 and 2.6 times the measured."}, "notes": ["BoltzTraP2 interpolated the bands from 5538 irreducible k-points. The sums over the Fermi surface are at 300 K, without spin–orbit coupling. The plasma frequency is Drude's, unscreened. All electrons are taken to have one mean free path λ, which isn't calculated. Correlations that make electrons heavier are left out."], "caution": "The crystal's structure or ground state is in some doubt; see the notes after the results.", "structure": {"cell": {"a": 5.414, "c": 26.066}, "sites": [["Sr", "3a", 0, 0, 0], ["Sr", "3a", 0, 0, 0.1255], ["Sr", "3a", 0, 0, 0.4998], ["Mg", "3a", 0, 0, 0.6245], ["Ir", "3a", 0, 0, 0.3116], ["Ir", "3a", 0, 0, 0.8117], ["Ir", "9b", 0.1624, 0.8376, 0.8987], ["Ir", "9b", 0.1714, 0.8286, 0.3916]], "relaxed_in": "r²SCAN", "starting_structure": "a calculated one from the Alexandria database"}, "values": {"plasma_frequency_eV": 2.85, "rms_fermi_velocity_1e5_m_per_s": 2.83, "resistivity_times_mean_free_path_1e-16_ohm_m2": 19.4, "lowest_plasma_frequency_eV": 2.53, "highest_plasma_frequency_eV": 3.0, "resistivity_times_mean_free_path_along_best_axis_1e-16_ohm_m2": 18.1, "resistivity_times_mean_free_path_along_worst_axis_1e-16_ohm_m2": 22.8}, "ground_state": {"method": "r²SCAN", "program": "dft", "energy_above_hull_meV_per_atom": 89, "magnetic_order": "none"}, "notes_on_the_results": {"notes": ["The plasma frequency is 3.00 eV in the ab plane and 2.53 along c, with a root mean square of 2.85. On their own k-mesh, these sums have 0.72 states per eV and atom at the Fermi level.", "The resistivity times λ is 18.1 × 10⁻¹⁶ Ω m² in the ab plane and 22.8 along c, with a harmonic mean of 19.4.", "The remaining notes are on the crystal's structure and ground state.", "Spin–orbit coupling takes the ground state's density of states at the Fermi level from 0.74 to 0.97 per eV per atom. So large a change may come from a sharp peak, and is then unreliable."]}, "run_times": {"this_property": ["r²SCAN single point with band energies (12 atoms, 242 k-points, bands at 48 k-points): 49 s on 4 vCPUs (Intel Xeon).", "r²SCAN single point with band energies, 16 runs (12 atoms, 242 k-points): from 12 s (bands at 98 k-points) to 3.1 min (bands at 923 k-points) on 16 vCPUs, summing to 20 min.", "BoltzTraP2, band interpolation and Boltzmann transport, 5 runs (12 atoms): from 4 s (12 bands, 98 irreducible k-points) to 20 s (12 bands, 1,794 irreducible k-points) on 4 vCPUs (Intel Xeon), summing to 43 s.", "BoltzTraP2, band interpolation and Boltzmann transport (12 atoms, 12 bands, 5,538 irreducible k-points): 5.0 min on 32 vCPUs (AMD EPYC).", "Together these used 8.1 vCPU-hours."]}}